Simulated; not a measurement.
{"formula": "Rb4Au2BiSb", "space_group": "Amm2", "property": "band gap", "method": {"name": "HSE06, without phonons or spin–orbit coupling, but for the values that name the coupling", "program": "dft", "known_error": "In our tests on 150 semiconductors to which it gave 1 to 4 eV, HSE06 missed the measured gap by 0.3 eV on average, and was up to about 1 eV too narrow in ionic ones."}, "notes": ["The change that spin–orbit coupling makes to the gap is from HSE06 made self-consistent with it.", "In our tests on 16 gaps under 4 eV, HSE06 with the coupling was 0.2 eV narrower than measured on average, and it can be 1 eV narrower in an ionic crystal."], "values": {"band_gap_eV": 1.68, "gap_type": "direct", "valence_top_at": "Γ", "conduction_bottom_at": "Γ", "least_direct_gap_eV": 1.68, "band_gap_with_spin_orbit_eV": 1.54, "gap_type_with_spin_orbit": "indirect, but nearly direct", "least_direct_gap_with_spin_orbit_eV": 1.56}, "structure": {"cell": {"a": 6.856, "b": 10.987, "c": 7.934}, "sites": [["Rb", "4d", 0, 0.1659, 0], ["Rb", "4e", 0.5, 0.1692, 0.3545], ["Au", "4c", 0.2572, 0, 0.6833], ["Bi", "2a", 0, 0, 0.4189], ["Sb", "2b", 0.5, 0, 0.944]], "relaxed_in": "r²SCAN+rVV10", "starting_structure": "a calculated one from the Open Quantum Materials Database"}, "ground_state": {"method": "r²SCAN+rVV10", "program": "dft", "energy_above_hull_meV_per_atom": 0, "band_gap_eV": 1.39, "band_gap_with_spin_orbit_eV": 1.26, "magnetic_order": "none"}, "run_times": {"this_property": ["HSE06 single point with band energies, 2 runs (8 atoms, bands at 1 k-point): 6 s (3×3×3 k-mesh) and 42 s (64 k-points) on 16 vCPUs.", "HSE06+SOC single point with band energies (8 atoms, 3×3×3 k-mesh, bands at 1 k-point): 2.2 min on 16 vCPUs (Intel Xeon).", "Together these used 48 vCPU-minutes."]}}